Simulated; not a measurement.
{"material": "amorphous Ge₂₈Se₇₂", "nominal_atomic_percent": {"Ge": 28.0, "Se": 72.0}, "how_its_cells_were_made": "A learned potential (a NEP) cooled 6 melts of about 100 atoms (starting temperature 1200 K) at 0.7 K/ps, under 0.3 GPa, and another, PET-MAD, annealed them. VASP, in r²SCAN+rVV10 without spin, then relaxed each glass's atoms and volume at 0 K. The melts were cooled under a load, which was chosen to bring six trial glasses near their measured densities. So fast a quench leaves more disorder than a real glass has, and the composition may really crystallise or unmix.", "cell": "Number 6 of 6. One cell's values scatter about the glass's.", "atoms_in_the_cell": {"Ge": 28, "Se": 72}, "structure": {"method": "A learned potential's quench, last relaxed in r²SCAN+rVV10 by our DFT code.", "cubic_cell_side_angstrom": 14.558, "positions_angstrom": {"Ge": [[2.86, 6.41, 10.59], [2.16, 7.94, 1.22], [6.51, 11.17, 3.32], [4.21, 2.77, 2.41], [1.95, 13.35, 12.68], [12.37, 7.32, 10.09], [11.4, 1.62, 8.8], [7.83, 2.81, 1.48], [3.02, 10.41, 14.22], [13.8, 3.04, 4.73], [1.96, 12.8, 9.06], [8.84, 9.72, 14.17], [5.45, 4.38, 10.61], [13.92, 0.18, 10.77], [7.41, 13.6, 9.59], [9.72, 10.52, 5.33], [7.59, 10.11, 10.64], [0.88, 2.06, 1.92], [11.3, 10.14, 12.04], [9.28, 8.15, 8.12], [0.48, 6.53, 12.56], [13.22, 4.46, 7.85], [6.96, 2.78, 4.87], [6.82, 1.81, 10.8], [6.07, 14.19, 3.21], [0.53, 1.35, 7.67], [13.02, 9.89, 4.28], [1.6, 9.18, 5.53]], "Se": [[3.69, 8.38, 4.6], [5.13, 6.56, 11.35], [7.88, 5.26, 13.47], [14.45, 7.99, 4.39], [1.89, 4.71, 11.92], [11.75, 11.96, 13.52], [3.32, 13.76, 0.01], [1.44, 8.19, 11.14], [7.38, 3.66, 7.03], [5.08, 2.62, 12.18], [4.78, 11.98, 14.04], [0.09, 4.09, 2.79], [14.53, 0.07, 13.08], [12.13, 4.39, 5.58], [1.99, 10.24, 1.81], [3.05, 5.95, 8.28], [12.88, 0.62, 7.16], [7.33, 10.42, 5.42], [10.89, 8.85, 4.1], [4.49, 12.46, 3.52], [14.25, 12.62, 9.72], [3.86, 3.81, 8.89], [6.04, 9.34, 1.89], [10.65, 8.39, 13.5], [9.47, 12.06, 14.1], [1.21, 11.49, 5.13], [7.09, 5.07, 1.14], [6.0, 11.8, 10.11], [2.94, 6.7, 3.15], [9.97, 4.3, 13.73], [1.31, 11.08, 12.69], [12.85, 5.84, 11.91], [13.25, 0.73, 4.22], [0.51, 2.07, 9.93], [11.11, 3.89, 9.14], [5.89, 0.73, 8.89], [7.86, 12.91, 2.37], [9.67, 11.19, 10.65], [9.12, 13.34, 7.94], [5.37, 4.25, 3.85], [8.28, 8.72, 1.7], [10.01, 7.16, 10.14], [3.75, 8.15, 14.02], [11.58, 0.34, 10.83], [7.08, 8.54, 8.9], [3.34, 4.1, 0.67], [13.09, 9.54, 10.68], [2.16, 14.26, 7.18], [3.18, 13.94, 10.76], [9.21, 2.11, 14.25], [1.2, 3.02, 6.16], [13.64, 11.32, 6.12], [0.15, 7.0, 0.32], [9.08, 6.83, 6.12], [13.67, 0.55, 1.85], [8.91, 2.49, 3.53], [9.38, 1.08, 7.64], [2.69, 1.24, 3.3], [3.04, 10.66, 8.57], [11.11, 12.17, 2.57], [6.0, 0.66, 5.31], [6.95, 5.91, 6.54], [1.83, 2.47, 14.34], [7.75, 3.94, 10.2], [8.21, 0.1, 11.59], [13.14, 7.0, 7.93], [13.33, 11.35, 2.43], [10.6, 12.67, 4.82], [5.86, 1.26, 1.32], [10.41, 10.17, 7.58], [6.92, 9.33, 12.8], [1.43, 9.03, 7.95]]}}, "density": {"method": "The volume that VASP's r²SCAN+rVV10 gave after the learned potential's quench.", "known_error": "It was about 4% under the measured density in 32 chalcogenide glasses and films.", "g_per_cm3": 4.15}, "thermal_conductivity": {"method": "Calculated by the harmonic theory of Allen and Feldman, in r²SCAN+rVV10 without spin, by our plane-wave PAW DFT code. That relaxed the cell's atoms again at its volume, to 0.003 eV/Å, and found its force constants by perturbation theory, at 300 eV and Γ. They were interpolated to 4×4×4 wavevectors, with the long-ranged forces of the Born charges. A mode's diffusivity sums its couplings to the others by the heat flux, and we gave that sum's delta function a Gaussian's standard deviation of 0.4 meV, which is four spacings of the lower half of the modes. The modes have Bose–Einstein statistics, and the structure is frozen at every temperature. Anharmonicity, the long free paths of sound waves, any electrons' heat and a film's interfaces are left out.", "known_error": "It usually reads low, and it failed its check on changes. For about 35 chalcogenide glasses and films at room temperature, it gave a median of about 0.75 of the measured value, and 0.6 to 1.15 for eight in ten. Most bulk selenides read about 0.7, as did Ge₂Sb₂Te₅, the best-measured film, while one laboratory's films and two Te-rich glasses mostly read high. It followed the changes among bulk Ge–Ga–Se glasses, but among like tellurides it did worse than assuming none. Other temperatures are unchecked, and many such glasses soften or crystallise below 600 K.", "at_300_k_w_per_m_k": 0.128, "along_x_y_and_z_at_300_k_w_per_m_k": [0.109, 0.122, 0.152], "by_temperature_w_per_m_k": {"100 K": 0.112, "150 K": 0.12, "200 K": 0.124, "250 K": 0.126, "300 K": 0.128, "400 K": 0.129, "500 K": 0.13, "600 K": 0.13}}, "dielectric_response": {"method": "Perturbation theory in r²SCAN+rVV10 by our DFT code, on one shifted k-point, with the ions' part from the harmonic modes at Γ. One soft mode can dominate that part in a cell.", "known_error": "These weren't checked against measurements, and defect levels in a quenched cell's gap can inflate them. In 99 chalcogenide cells the electronic constant was a median 6% above that of a method in VASP, and the static one 9%.", "electronic_dielectric_constant": 6.15, "static_dielectric_constant": 7.94, "mean_born_charges_e": {"Ge": 2.26, "Se": -0.88}}, "run_times": ["r²SCAN+rVV10 relaxation, perturbation theory with a field and Allen–Feldman sums in our DFT code (100 atoms): 1,040 s on 16 vCPUs (AMD EPYC)."]}